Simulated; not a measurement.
{"formula": "Y3Mg3RhCuAl", "space_group": "P-6", "property": "electric field gradients and quadrupole couplings", "method": {"name": "r²SCAN", "program": "dft", "known_error": "In our tests on 74 crystals, 83 quadrupole couplings of various elements lay typically 10% from the measured ones, and within 25% four times in five, though small ones can be far off."}, "notes": ["The gradients are for atoms at rest. Vzz is the tensor's principal value of largest size. A coupling is the size of eQVzz/h, for the isotope's tabulated quadrupole moment Q (Stone, IAEA, INDC(NDS)-0833, 2021)."], "caution": "Some of these results are doubtful; see the notes after them.", "structure": {"cell": {"a": 7.759, "c": 3.802}, "sites": [["Y", "3j", 0.3044, 0.0641, 0], ["Mg", "3k", 0.0856, 0.6577, 0.5], ["Rh", "1b", 0, 0, 0.5], ["Cu", "1c", "1/3", "2/3", 0], ["Al", "1f", "2/3", "1/3", 0.5]], "relaxed_in": "r²SCAN", "starting_structure": "a calculated one from the Open Quantum Materials Database"}, "values": {"sites": {"Y": {"Vzz_1e21_V_per_m2": 4.25, "asymmetry": 0.64}, "Mg": {"Vzz_1e21_V_per_m2": 0.25, "asymmetry": 0.64, "isotope": "25Mg", "quadrupole_coupling_size_MHz": 1.21, "highest_NQR_line_MHz": 0.339}, "Rh": {"Vzz_1e21_V_per_m2": 12.3, "asymmetry": 0.0}, "Cu": {"Vzz_1e21_V_per_m2": 2.11, "asymmetry": 0.0, "Vzz_axis": "along c", "isotope": "63Cu", "quadrupole_coupling_size_MHz": 11.2, "highest_NQR_line_MHz": 5.6}, "Al": {"Vzz_1e21_V_per_m2": 1.82, "asymmetry": 0.0, "isotope": "27Al", "quadrupole_coupling_size_MHz": 6.45, "highest_NQR_line_MHz": 1.93}}}, "ground_state": {"method": "r²SCAN", "program": "dft", "energy_above_hull_meV_per_atom": 13, "magnetic_order": "none"}, "notes_on_the_results": {"notes": ["By Löwdin's projections, Cu's d orbitals hold 9.82 electrons, and dxy + dx²−y² − (dxz + dyz)/2 − dz² is −0.02, with z along the axis of Vzz. These counts move charge from anions to cations, so they compare only between sites with like neighbours, and to about 0.03 electron. A positive imbalance makes Vzz more positive, but uneven p orbitals, which aren't counted, often outweigh it.", "At Y, Mg, Rh and Al, a coarser mesh of k-points may change the gradient by up to a quarter, or by 0.04 × 10²¹ V/m² where it is small."]}, "run_times": {"this_property": ["r²SCAN single point with electric field gradients, 2 runs (9 atoms): 15 s (1,088 k-points) and 25 s (2,376 k-points) on 16 vCPUs (AMD EPYC).", "r²SCAN single point (9 atoms, 637 k-points): 40 s on 4 vCPUs (AMD EPYC).", "Together these used 13 vCPU-minutes."]}}